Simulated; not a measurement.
{"film": "amorphous Ga–Zn oxide (Ga:Zn = 2:1)", "defect": "one H in an oxygen vacancy", "method": "Plane-wave PAW DFT in VASP 6.6.1, with the potentials In_d, Ga_d_GW, Zn, O and H, at 450 eV, in a periodic amorphous cell of about 72 metal atoms, made self-consistent at the one k-point (¼, ¼, ¼). Each run begins with a rough one in PBEsol, which in a charged cell gives a BRMIX warning, as it starts from neutral atoms. Every run is a single point at a structure that r²SCAN relaxed in our DFT code, in a cell that a learned potential had quenched. A defect's structure is a minimum from a search about one site. It needn't be the lowest there, nor its charge the stable one. The cell has one defect for about 100 O, and a uniform background cancels any charge. Its O are matched to the perfect film's by the least movement, which also names any vacant site, and a distance from the defect is from the nearest of that site and its H. r²SCAN and LAK are meta-GGAs, and HSE06 is a screened hybrid. A shift is a core electron's binding energy, as XPS sees it, less its element's mean in the perfect cell. An initial-state shift has no hole, and is that of the depth of r²SCAN's 1s level, for the metals too. A shift with the hole comes from the cost in total energy of taking an electron from one atom's O 1s, In 3d, Ga 2p or Zn 2p shell and out of the cell, while the valence electrons relax, without spin, and the atoms and the other core electrons are held. That cost less the 1s level's depth is set against its mean over eight O, or two atoms of that metal, drawn at random from the perfect cell, and the difference is added to the initial-state shift. A defect's cell is aligned with the perfect one on the levels of the half of the atoms that lie furthest from the defect. The atoms described are any hydroxyl's O, the nearest metal to any H on metal and, where electrons are trapped, the nearby metal or pair of metals whose spheres gain most s electrons in r²SCAN. Beside an H, those must also match the metals that hold the electrons in our DFT code. If that leaves no O or no metal, the most changed one is added, which is that within 4 Å whose 1s level the defect moves most, up or down. In, Ga and Zn count as bonded to O within 2.65, 2.35 and 2.5 Å, and to H within 2.45, 2.2 and 2.25, and H to O within 1.3.", "film's_making": "The film is modelled by 8 cubic, periodic and stoichiometric cells of 168 atoms, with no surface and no hydrogen of their own. A learned potential cooled each from a melt, at 10 K/ps from 1,900 to 700 K, at no pressure. r²SCAN relaxed the cells to zero pressure, though a cube keeps a shear stress of about 1 GPa, and aged them: it put a vacancy (neutral, and +2) or a proton at each O, or a hydride beside each metal atom, relaxed, undid that and relaxed again, and kept any form that was over 0.04 eV lower with no O–O or metal–metal bond. A wider search can still find lower ones. A sputtered or ALD film isn't made so, and its structure may differ.", "known_errors": "An initial-state shift can have the wrong sign beside a defect: in our first 450 or so defects, r²SCAN's hole added 0.4 to 1.0 eV at a hydroxyl, and took 0.3 to 1.0 eV from a metal with trapped electrons, 0.2 ± 0.1 from a hydride's metal and 0.1 ± 0.2 from an O beside a vacancy. Beside a charged defect that was alone, with no free carriers, the shifts would be roughly 0.2 eV higher for each positive charge and lower for each negative one, which can be 100% of them, and that isn't added. The few drawn atoms leave the zero of the shifts with a hole unsure by about 0.04 eV, or 8% of a shift of 0.5 eV. In five defects' cells, a cutoff of 600 eV or four k-points moved r²SCAN's shifts by at most 0.01 eV, or 2% of their mean size. Between gases, such shifts were within about 5% of those of PySCF with all electrons, though each metal had only two or three gases. No larger cell was tried, and no second code has repeated a film.", "lab_check": "Against hydroxyls' measured O 1s shifts in eight crystalline hydroxides and oxyhydroxides, r²SCAN's were 14% (0.16 eV) off on average, mostly too small, which passes our bar of 25%. LAK's and HSE06's were 12% off. In amorphous InGaZnO₄, ZnGa₂O₄ and ZnAl₂O₄, seven separations of O 1s from a metal's line, less the same in that metal's own oxide, were 92% (0.23 eV) off in r²SCAN, which misses that bar, though the sources themselves scatter by 0.1 to 0.3 eV. The shifts of metal–metal bonds in GaSe and InSe had the right sign and were 33% too small, but are too few for a test. No shift at a vacancy or a hydride was checked.", "series": "XPS shifts: single H atoms in oxygen vacancies in amorphous Ga–Zn oxide (Ga:Zn = 2:1)", "cell": {"name": "cell 5, site 164", "atoms_with_no_defect": "Ga48 Zn24 O96", "side_Å": 12.79, "film's_density_g/cm³": 5.08}, "charge": "−1", "hydrogen_is": "H on metal", "metals_about_the_vacant_site_in_the_perfect_film": "Ga2Zn", "atoms_within_4_Å_of_the_defect_or_described_below,_by_their_numbers_in_this_cell,_xyz_in_Å": "the vacant site: 0.13 -0.09 -0.07; H 167: 0.00 0.00 0.00; Ga 15: -0.46 1.30 -0.75; Zn 70: -0.96 -1.77 -0.06; O 127: 0.60 -2.32 0.92; Ga 21: 2.06 -1.25 1.01; O 150: 2.46 0.52 1.00; O 72: -0.20 -1.91 -2.12; O 93: -2.49 -0.72 -1.08; O 85: 0.57 2.74 -0.31; O 130: -0.76 0.98 -2.56; O 125: -2.09 1.92 -0.09; Zn 52: 1.47 2.19 1.37; O 136: -2.40 0.03 1.87; O 117: 0.33 1.10 2.92; Ga 46: -1.52 -0.72 -2.67; Ga 44: -3.26 0.46 0.19; Ga 42: -1.52 1.14 3.07; O 116: 3.29 -1.86 -0.25; Zn 60: 3.21 -0.64 -1.91; O 157: -2.50 -2.66 0.85; Ga 26: 1.49 -1.85 -3.23; O 110: 3.38 1.33 -1.87; O 144: 2.58 -1.20 2.88", "about_this_form": ["Its H is bonded as at charge +1, and metals nearby trap the two further electrons. Except in Ga-rich films with no In, such forms nearly always lie over their site's form at +1 in HSE06, even with the Fermi level at the conduction edge."], "atoms": [{"line": "O 1s of atom 150", "is": "the most changed O within 4 Å", "neighbours_(and_how_many_O_each_metal_has)": "Ga at 1.82 Å (4 O), Ga at 1.88 Å (5 O), Zn at 1.97 Å (5 O)", "from_the_defect_Å": 2.64, "in_the_perfect_film": "Ga at 1.88 Å (4 O), Ga at 1.90 Å (5 O), Ga at 2.14 Å (5 O), Zn at 2.20 Å (5 O)", "moved_from_there_Å": 0.67, "initial-state_shift_in_r²SCAN_eV": -0.42, "of_which_the_change_from_the_perfect_film_eV": -0.84, "shift_with_the_hole_eV": {"r²SCAN": -0.49, "LAK": -0.52, "HSE06": -0.49}}, {"line": "Ga 2p of atom 15", "is": "the nearest metal to an H on metal", "neighbours": "O at 1.83, 1.86 and 1.87 Å; H at 1.57 Å; nearest metal Ga at 2.98 Å", "from_the_defect_Å": 1.57, "in_the_perfect_film": "O at 1.81, 1.82, 1.83 and 1.87 Å; nearest metal Zn at 2.93 Å", "moved_from_there_Å": 0.17, "initial-state_shift_in_r²SCAN_eV": 0.07, "of_which_the_change_from_the_perfect_film_eV": 0.25, "shift_with_the_hole_eV": {"r²SCAN": -0.09, "LAK": -0.07, "HSE06": -0.11}}, {"line": "Ga 2p of atom 26", "is": "a metal with a share of the trapped electrons", "neighbours": "O at 1.92, 2.02 and 2.03 Å; nearest metal Zn at 2.49 Å", "from_the_defect_Å": 3.87, "in_the_perfect_film": "O at 1.82, 1.86, 1.87 and 1.88 Å; nearest metal Zn at 2.82 Å", "moved_from_there_Å": 1.17, "s_electrons_gained_in_r²SCAN": 0.15, "initial-state_shift_in_r²SCAN_eV": -0.21, "of_which_the_change_from_the_perfect_film_eV": -0.02, "shift_with_the_hole_eV": {"r²SCAN": -0.67, "LAK": -0.66, "HSE06": -0.72}}, {"line": "Zn 2p of atom 60", "is": "a metal with a share of the trapped electrons", "neighbours": "O at 1.98, 2.06 and 2.22 Å; nearest metal Ga at 2.49 Å", "from_the_defect_Å": 3.62, "in_the_perfect_film": "O at 1.93, 1.94, 1.99 and 2.09 Å; nearest metal Ga at 2.89 Å", "moved_from_there_Å": 1.07, "s_electrons_gained_in_r²SCAN": 0.05, "initial-state_shift_in_r²SCAN_eV": 0.57, "of_which_the_change_from_the_perfect_film_eV": 0.32, "shift_with_the_hole_eV": {"r²SCAN": 0.03, "LAK": 0.02, "HSE06": -0.02}}], "other_atoms_within_4_Å": {"columns": "the atom (and its neighbours), its distance from the defect in Å, its initial-state shift in r²SCAN, and the change in that from the perfect film, in eV", "rows": ["Zn 70 (4 O and 1 H, was 5 O) 2.00 0.25 0.07", "O 127 (GaZn2, was GaZn3) 2.48 -0.42 -0.48", "Ga 21 (4 O) 2.50 -0.18 -0.52", "O 72 (Ga2Zn2, was Ga2Zn) 2.77 -0.12 0.22", "O 93 (Ga2Zn2) 2.81 -0.03 -0.01", "O 85 (Ga2Zn) 2.81 -0.09 0.01", "O 130 (Ga2Zn) 2.84 0.14 0.11", "O 125 (Ga3) 2.85 0.01 -0.09", "Zn 52 (5 O) 2.97 -0.17 -0.05", "O 136 (Ga3, was Ga3Zn) 3.05 -0.04 -0.29", "O 117 (Ga2Zn) 3.14 0.22 0.28", "Ga 46 (4 O) 3.15 -0.06 0.14", "Ga 44 (5 O) 3.29 -0.11 -0.21", "Ga 42 (4 O) 3.61 0.21 -0.01", "O 116 (Ga2Zn) 3.62 -0.22 -0.73", "O 157 (Ga2Zn, was Ga2Zn2) 3.75 -0.56 -0.17", "O 110 (Ga2Zn) 3.97 -0.49 -0.13", "O 144 (Ga3, was Ga4) 3.99 0.20 0.55"]}, "initial-state_shifts_in_r²SCAN_of_the_cell's_95_O": {"mean_change_from_the_perfect_film_of_the_13_within_4_Å_eV": -0.12, "greatest_eV": {"here": 0.99, "at_the_same_sites_in_the_perfect_film": 0.9}, "number_over_+0.8_eV": {"here": 2, "at_the_same_sites_in_the_perfect_film": 1}}, "rough_addition_to_the_shifts_beside_the_defect_if_it_were_alone,_with_no_background_or_free_carriers,_as_a_point_charge_in_the_film's_calculated_static_permittivity_eV": -0.26, "mean_seconds_for_one_hole_on_16_vCPUs,_with_the_last_two_starting_from_r²SCAN's_orbitals": {"the start in PBEsol": 269, "r²SCAN": 366, "LAK": 390, "HSE06": 3140}, "run_times": ["r²SCAN ground state, with core levels and field gradients, in VASP, 2 runs (168 atoms): 681 to 853 s each on 16 vCPUs (AMD EPYC).", "single points with a core hole in r²SCAN, then LAK, then HSE06, in VASP, 4 runs (168 atoms): 3,652 to 5,095 s each on 16 vCPUs (AMD EPYC, Intel Xeon).", "LAK ground state, with core levels and field gradients, in VASP (168 atoms): 612 s on 16 vCPUs (Intel Xeon).", "HSE06 ground state, with core levels and field gradients, in VASP (168 atoms): 5,469 s on 16 vCPUs (AMD EPYC)."]}